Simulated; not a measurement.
{"material": "amorphous Zr₀.₈La₀.₂O₁.₆₃N₀.₁₈ on GaN", "family": "amorphous insulators on GaN and silicon carbide", "design": {"channel": "GaN", "host": "Zr", "guest": "La", "share": 0.2, "nitrogen": 0.1}, "what": "one cell of amorphous Zr₀.₈La₀.₂O₁.₆₃N₀.₁₈", "formula": "La7Zr28N7O56", "method": "Quenched from the melt with the learned potential PET-MAD, which also gave the vibrations, and relaxed with its cell in r²SCAN (our DFT code). The gap with vibrations is from one snapshot, so its difference from the gap at rest is noisy. A gap is at Γ. It passes over one filled level for every 20 anions, and up to as many empty ones that are spread over fewer than ten atoms. The optical permittivity is from r²SCAN in VASP.", "check_against_measurements": {"summary": "Barriers for holes were compared with 18 photoemission values from three groups, mostly of simple oxides on GaN. A change of insulator within one group's values was 0.63 eV off, against 1.03 eV for predicting no change, but among the metal oxides alone it was hardly better than predicting no change. Barriers for electrons failed the same check (1.6 eV off, no better than no change), and oxynitrides, the interface's own dipole and the other properties are unchecked.", "properties": {"barrier for holes": {"bar": "missed, with an error in a change of 0.63 eV, where 0.5 was allowed and predicting no change gives 1.03", "least_change_taken_as_resolved": "0.65 eV"}}, "failed": {"barrier for electrons": "an error in a change of 1.63 eV, against a bar of 0.50 and 1.60 for predicting no change"}}, "known_limit": "Against 12 measured cases on GaN and SiC, ten of this method's conduction edges were within about 0.8 eV, as often high as low. MgO's was about 3 eV too low, and that of an oxide of Al and Ti 1.5 eV too high. So a change in the barrier for electrons between insulators was no better than predicting none.", "caveats": ["By our own rule, a cell is partly crystallised if its cations' strongest Bragg peak is over half a perfect crystal's. Glassy ones have 0.15 to 0.4 of it, and some lie between.", "The hybrid's gaps of these glasses can miss those of real films by about 2 eV either way. Silica's is 9.9 eV against a measured 8.9 (Afanas'ev and Stesmans, 2000), and MgO's barriers on GaN are 2.3 eV for holes and 0.1 for electrons, against a measured 1.2 and 2.8 (Supardan and colleagues, 2019)."], "quench_ps": 13.8, "partly_crystallised": false, "density_g_cm3": 5.503, "optical_permittivity_zz": 4.788, "gap_ev": {"r2scan": 3.691, "hse06": 4.616, "dielectric_dependent_pbe0": 5.023, "dielectric_dependent_pbe0_with_vibrations": 4.678}, "cations": {"La": {"anions_around": 7.0, "median_bond_angstrom": 2.495}, "Zr": {"anions_around": 6.321, "median_bond_angstrom": 2.14}}, "largest_force_left_ev_angstrom": 0.206, "structure_from_learned_potential": {"lattice_angstrom": [[11.213, 0.0, 0.0], [0.0, 11.213, 0.0], [0.0, 0.0, 11.213]], "sites_fractional": [["O", 0.7602, 0.537, 0.1376], ["O", 0.5144, 0.583, 0.3035], ["O", 0.1192, 0.7995, 0.2486], ["O", 0.2719, 0.4746, 0.5854], ["La", 0.6245, 0.3869, 0.3696], ["Zr", 0.3188, 0.078, 0.0908], ["O", 0.6289, 0.5878, 0.7417], ["Zr", 0.4097, 0.7999, 0.9722], ["Zr", 0.9847, 0.9221, 0.2943], ["O", 0.8978, 0.1598, 0.0091], ["O", 0.0948, 0.2227, 0.5028], ["Zr", 0.3916, 0.3292, 0.5755], ["O", 0.5007, 0.8788, 0.2891], ["O", 0.4012, 0.3971, 0.7822], ["O", 0.957, 0.5286, 0.9148], ["La", 0.6046, 0.7944, 0.6996], ["O", 0.4664, 0.6944, 0.5694], ["O", 0.7734, 0.5099, 0.4106], ["Zr", 0.0339, 0.1733, 0.1284], ["Zr", 0.1563, 0.019, 0.8394], ["O", 0.8097, 0.3408, 0.8529], ["O", 0.4933, 0.1867, 0.6658], ["Zr", 0.0978, 0.4873, 0.6414], ["N", 0.2671, 0.6847, 0.4113], ["Zr", 0.6562, 0.12, 0.6136], ["Zr", 0.285, 0.2908, 0.8693], ["Zr", 0.9724, 0.2851, 0.8779], ["O", 0.1146, 0.3639, 0.7896], ["La", 0.3506, 0.3675, 0.1937], ["O", 0.9439, 0.7702, 0.0426], ["O", 0.4456, 0.1587, 0.2116], ["O", 0.1008, 0.9835, 0.4229], ["O", 0.9957, 0.5833, 0.1808], ["La", 0.9865, 0.0806, 0.5884], ["Zr", 0.5445, 0.0404, 0.8924], ["Zr", 0.1364, 0.8277, 0.0557], ["Zr", 0.8476, 0.6934, 0.1721], ["N", 0.8931, 0.7448, 0.351], ["Zr", 0.7322, 0.8553, 0.4089], ["O", 0.4639, 0.9646, 0.0629], ["O", 0.6354, 0.9562, 0.54], ["Zr", 0.7877, 0.142, 0.3637], ["Zr", 0.6261, 0.9268, 0.1494], ["Zr", 0.1006, 0.5063, 0.0525], ["Zr", 0.1103, 0.6235, 0.3235], ["O", 0.5938, 0.1841, 0.4376], ["O", 0.0504, 0.9871, 0.1203], ["O", 0.2006, 0.9571, 0.673], ["O", 0.6696, 0.068, 0.0311], ["O", 0.5547, 0.395, 0.1585], ["O", 0.5243, 0.4385, 0.5533], ["N", 0.0441, 0.8827, 0.8744], ["O", 0.4591, 0.6216, 0.0115], ["O", 0.7601, 0.2723, 0.2482], ["O", 0.408, 0.7084, 0.8086], ["Zr", 0.5878, 0.5742, 0.131], ["La", 0.2757, 0.7609, 0.632], ["O", 0.1973, 0.2103, 0.2098], ["O", 0.2007, 0.5119, 0.2158], ["Zr", 0.1882, 0.1382, 0.3831], ["O", 0.3797, 0.3922, 0.3928], ["N", 0.2649, 0.9325, 0.9658], ["O", 0.1738, 0.1598, 0.978], ["O", 0.5863, 0.8561, 0.9253], ["O", 0.6605, 0.019, 0.304], ["O", 0.1513, 0.6646, 0.973], ["O", 0.8615, 0.9706, 0.4324], ["O", 0.6586, 0.7469, 0.1555], ["O", 0.2558, 0.4097, 0.003], ["O", 0.4161, 0.1754, 0.953], ["O", 0.6905, 0.049, 0.7836], ["O", 0.6339, 0.482, 0.9429], ["O", 0.0382, 0.5439, 0.4691], ["N", 0.8074, 0.184, 0.5394], ["O", 0.3703, 0.9287, 0.4833], ["O", 0.9628, 0.1249, 0.2871], ["Zr", 0.4917, 0.5421, 0.8432], ["Zr", 0.7889, 0.528, 0.817], ["O", 0.8266, 0.709, 0.8171], ["O", 0.4529, 0.957, 0.7526], ["O", 0.744, 0.7434, 0.5458], ["N", 0.346, 0.1639, 0.4735], ["Zr", 0.355, 0.0507, 0.6261], ["O", 0.8182, 0.9063, 0.1865], ["Zr", 0.0069, 0.6999, 0.8481], ["Zr", 0.4736, 0.0637, 0.3616], ["Zr", 0.3233, 0.8294, 0.3077], ["La", 0.8621, 0.9599, 0.9553], ["N", 0.1067, 0.6497, 0.7021], ["O", 0.0184, 0.3414, 0.0519], ["O", 0.287, 0.0025, 0.2623], ["O", 0.3161, 0.7755, 0.1322], ["La", 0.7095, 0.2969, 0.0521], ["O", 0.2607, 0.1684, 0.7373], ["O", 0.8902, 0.5103, 0.6623], ["Zr", 0.8642, 0.6096, 0.5031], ["Zr", 0.4116, 0.5722, 0.4528], ["O", 0.998, 0.1231, 0.7975]]}, "structure_after_r2scan": {"lattice_angstrom": [[11.475, 0.041, -0.318], [0.041, 11.094, -0.192], [-0.318, -0.192, 10.727]], "sites_fractional": [["O", 0.7356, 0.5517, 0.0956], ["O", 0.4753, 0.6846, 0.3165], ["O", 0.139, 0.8009, 0.2524], ["O", 0.2716, 0.4845, 0.6005], ["La", 0.6957, 0.3925, 0.4399], ["Zr", 0.3151, 0.0738, 0.0842], ["O", 0.603, 0.5579, 0.8067], ["Zr", 0.3934, 0.8015, 0.9651], ["Zr", 0.9919, 0.9159, 0.2838], ["O", 0.894, 0.1835, 0.0072], ["O", 0.1159, 0.2687, 0.4994], ["Zr", 0.4178, 0.3151, 0.5666], ["O", 0.5016, 0.9028, 0.2672], ["O", 0.4003, 0.3615, 0.7647], ["O", 0.9408, 0.5036, 0.8711], ["La", 0.6135, 0.7731, 0.702], ["O", 0.4653, 0.6774, 0.5938], ["O", 0.7923, 0.5598, 0.3473], ["Zr", 0.0455, 0.1791, 0.1174], ["Zr", 0.1369, 0.9996, 0.8281], ["O", 0.7798, 0.3348, 0.8371], ["O", 0.4989, 0.129, 0.7079], ["Zr", 0.1121, 0.4399, 0.5944], ["N", 0.2707, 0.6745, 0.4195], ["Zr", 0.6692, 0.1151, 0.6146], ["Zr", 0.2726, 0.2708, 0.8509], ["Zr", 0.953, 0.2937, 0.8632], ["O", 0.0995, 0.3447, 0.7619], ["La", 0.3843, 0.3643, 0.1834], ["O", 0.9403, 0.7975, 0.1029], ["O", 0.4502, 0.1632, 0.2154], ["O", 0.1104, 0.0068, 0.4194], ["O", 0.0064, 0.5682, 0.1594], ["La", 0.9978, 0.1161, 0.5713], ["Zr", 0.5482, 0.0507, 0.884], ["Zr", 0.1278, 0.8215, 0.053], ["Zr", 0.8598, 0.6587, 0.1911], ["N", 0.9378, 0.7489, 0.3595], ["Zr", 0.7396, 0.8646, 0.4071], ["O", 0.4662, 0.964, 0.0385], ["O", 0.6372, 0.9517, 0.5404], ["Zr", 0.812, 0.1372, 0.3253], ["Zr", 0.6278, 0.9508, 0.1435], ["Zr", 0.1277, 0.5011, 0.0375], ["Zr", 0.1232, 0.6201, 0.3181], ["O", 0.5599, 0.2116, 0.4906], ["O", 0.0655, 0.9968, 0.1177], ["O", 0.2094, 0.9171, 0.678], ["O", 0.6463, 0.1142, 0.0399], ["O", 0.5476, 0.4699, 0.2858], ["O", 0.5352, 0.4467, 0.5552], ["N", 0.023, 0.8658, 0.8686], ["O", 0.4983, 0.6593, 0.0343], ["O", 0.7544, 0.2879, 0.2549], ["O", 0.3587, 0.6635, 0.8366], ["Zr", 0.5911, 0.6129, 0.1862], ["La", 0.2605, 0.715, 0.6429], ["O", 0.2142, 0.2178, 0.1968], ["O", 0.221, 0.5135, 0.2006], ["Zr", 0.2002, 0.1516, 0.3749], ["O", 0.3571, 0.3873, 0.4026], ["N", 0.2497, 0.9255, 0.9616], ["O", 0.1726, 0.1514, 0.9648], ["O", 0.6592, 0.8847, 0.9649], ["O", 0.659, 0.0415, 0.3226], ["O", 0.1246, 0.6585, 0.9511], ["O", 0.8791, 0.9732, 0.4308], ["O", 0.6975, 0.7746, 0.2301], ["O", 0.2807, 0.4262, 0.9695], ["O", 0.3996, 0.1714, 0.9491], ["O", 0.704, 0.046, 0.788], ["O", 0.5234, 0.4169, 0.0263], ["O", 0.0363, 0.5109, 0.4294], ["N", 0.8037, 0.1931, 0.5182], ["O", 0.3872, 0.9123, 0.4832], ["O", 0.9883, 0.1613, 0.289], ["Zr", 0.4554, 0.5115, 0.8828], ["Zr", 0.7724, 0.5127, 0.7831], ["O", 0.8095, 0.6953, 0.7933], ["O", 0.4555, 0.9056, 0.7863], ["O", 0.7545, 0.7437, 0.5365], ["N", 0.3451, 0.146, 0.4903], ["Zr", 0.3559, 0.0188, 0.6348], ["O", 0.8258, 0.9857, 0.1892], ["Zr", 0.9873, 0.6841, 0.8154], ["Zr", 0.4735, 0.0638, 0.367], ["Zr", 0.3389, 0.8162, 0.3106], ["La", 0.8491, 0.9688, 0.9536], ["N", 0.0458, 0.6273, 0.6489], ["O", 0.0457, 0.3429, 0.0256], ["O", 0.2981, 0.0047, 0.2652], ["O", 0.3049, 0.7646, 0.1175], ["La", 0.7045, 0.3213, 0.0525], ["O", 0.2387, 0.1377, 0.7219], ["O", 0.8125, 0.4934, 0.6071], ["Zr", 0.8972, 0.6277, 0.4966], ["Zr", 0.4263, 0.5662, 0.4443], ["O", 0.9838, 0.1198, 0.7875]]}, "run_times": ["r²SCAN and HSE06 on the channel's crystal in our DFT code (4 atoms): 11 s on 16 vCPUs (Intel Xeon).", "melt, quench and vibrations of the glass with PET-MAD, 6 runs (98 atoms): 2,996 to 3,980 s each on 4 vCPUs (AMD EPYC).", "r²SCAN relaxation of the glass in our DFT code, 6 runs (98 atoms): 224 to 874 s each on 16 vCPUs (Intel Xeon).", "levels of the glass in our DFT code, once with HSE06 and twice with dielectric-dependent PBE0, 6 runs (98 atoms): 295 to 595 s each on 16 vCPUs (Intel Xeon).", "melt and quench of the insulator on the channel with PET-MAD, 10 runs (275 atoms): 1,145 to 1,849 s each on 16 vCPUs (AMD EPYC).", "r²SCAN relaxation of the stack in our DFT code, 10 runs (365 atoms): 373 to 1,210 s each on 16 vCPUs (Intel Xeon)."]}